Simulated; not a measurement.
{"formula": "Sr2ZnSbP", "space_group": "P2_1/m", "property": "refractive index and optical absorption", "method": {"name": "r²SCAN+rVV10 by independent particles, moved to HSE06's gap, without excitons, local fields, phonons or spin–orbit coupling", "program": "dft", "known_error": "In our tests on 54 crystals with direct gaps over 1.2 eV, it missed the refractive index measured below the gap by 3% on average, while Abbe numbers were about a quarter too high, and absorption near the edge was often only half the measured."}, "notes": ["If p, d or f levels of Sb form a band edge, spin–orbit coupling mixes them, which can brighten a weak or forbidden transition, though not one that parity forbids, and can shrink the spread between polarisations.", "The remaining notes are on the crystal's structure and ground state.", "Without spin–orbit coupling, a narrow gap in r²SCAN+rVV10 of a compound of Sb, Te, Hg or Tl can be too wide as well as too narrow."], "caution": "Some of these results are doubtful; see the notes after them.", "structure": {"cell": {"a": 7.528, "b": 4.423, "c": 9.309, "beta": 106.76}, "sites": [["Sr", "2e", 0.1894, 0.25, 0.3951], ["Sr", "2e", 0.2263, 0.25, 0.9698], ["Zn", "2e", 0.5143, 0.25, 0.7379], ["Sb", "2e", 0.6901, 0.25, 0.3018], ["P", "2e", 0.8259, 0.25, 0.8234]], "relaxed_in": "r²SCAN+rVV10", "starting_structure": "a calculated one from the Alexandria database"}, "values": {"refractive_index_at_long_wavelengths": 2.98, "electronic_permittivity": 8.87, "refractive_index_at_589_nm": 4.05, "refractive_index_at_589_nm_by_polarisation": {"at 3° from c": 3.38, "nearly perpendicular to the bc plane": 4.11, "along b": 4.57}, "birefringence_at_long_wavelengths": 0.477, "birefringence_at_589_nm": 1.194, "abbe_number": null, "onset_of_direct_absorption_at_1_per_μm_eV": 1.76, "onset_above_band_gap_eV": 0.77, "onset_of_direct_absorption_at_10_per_μm_eV": 2.09, "direct_absorption_at_589_nm_per_μm": 11, "efficiency_of_an_ideal_solar_cell_0.5_μm_thick_by_direct_absorption_percent": 14.3}, "ground_state": {"method": "r²SCAN+rVV10", "program": "dft", "energy_above_hull_meV_per_atom": 9, "magnetic_order": "none"}, "notes_on_the_results": {"notes": ["Every transition is moved up by 0.33 eV, which makes the least direct gap 1.23 eV, as in HSE06. The band gap in HSE06 is 0.99 eV, and without phonons nothing is absorbed between the two.", "The transition across r²SCAN+rVV10's least direct gap, at Γ, is forbidden or nearly so: its Kane energy 2|p|²/m is under 0.01 eV. The first transition at that point whose mean Kane energy is 1 eV or more lies 0.41 eV higher.", "Direct absorption that is under 1 per μm, but can still matter in a thick piece, begins at the least direct gap of 1.23 eV.", "Some polarisation reaches 1 per μm at 1.64 eV, and at 2.07 eV all of them do, a spread of 0.42 eV. The first polarisation lies along b and the last at 18° from c, 90° apart.", "Up to 8 eV, the mean ε₂, smoothed, has a peak of 12 at 2.8 eV.", "Light of 589 nm lies above the direct gap, so the index there is the real part of a complex one, which we haven't tested and which can change fast with the wavelength. The mean index rises by 0.0892 from 656 to 486 nm, for an Abbe number of 34.2, which doesn't count, since the crystal absorbs at or near those wavelengths.", "Sunlight (AM1.5G) offers 48.6 mA/cm² above the band gap of 0.99 eV, of which a film 500 nm thick on a mirror, with no reflection at its front, absorbs 22.7 by direct transitions. With only the radiative loss of a perfect absorber with that gap, a film's efficiency would be 14.3%.", "The onsets share the error of HSE06's gap. In our tests on 27 semiconductors to which it gave under 1 eV, HSE06 missed the measured gap by 0.2 eV on average."]}, "run_times": {"this_property": ["HSE06 single point with band energies (10 atoms, 48 k-points, bands at 4 k-points): 24 s on 16 vCPUs (AMD EPYC).", "r²SCAN+rVV10 single point with independent-particle optics, 2 runs (10 atoms, 120 k-points): 50 s (1 k-point for the optics, 37 empty bands) and 16 min (73 empty bands) on 4 vCPUs (AMD EPYC).", "Together these used 72 vCPU-minutes."]}}